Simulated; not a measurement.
{"formula": "NaInSn2Br8", "space_group": "P2/m", "property": "spin–orbit splittings at the band edges", "method": {"name": "r²SCAN with spin–orbit coupling", "program": "dft", "known_error": "In our tests on 11 semiconductors with no atom heavier than tellurium, r²SCAN's split-off energies were typically 5% under the measured ones (in Carrier and Wei, arXiv:cond-mat/0403409), while its gaps are usually too narrow, and its spin splittings have had only one test against measurement (Sakano et al., arXiv:1205.3005)."}, "notes": ["The bands, and so the gap, were made self-consistent with spin–orbit coupling, with no atom moved.", "The crystal has an inversion, which with time reversal keeps every level twofold, so no band's spins are split.", "Coordinates of k are in the reciprocal axes of the conventional cell.", "The remaining notes are on the crystal's structure and ground state.", "The gap of a halide in r²SCAN+rVV10 is typically 25 to 35% too narrow, by our tests."], "structure": {"cell": {"a": 6.574, "b": 8.296, "c": 7.046, "beta": 91.79}, "sites": [["Na", "1a", 0, 0, 0], ["In", "1b", 0, 0.5, 0], ["Sn", "2l", 0.5, 0.2532, 0.5], ["Br", "2m", 0.2627, 0, 0.6491], ["Br", "2n", 0.2097, 0.5, 0.6818], ["Br", "4o", 0.2452, 0.2635, 0.1421]], "relaxed_in": "r²SCAN+rVV10", "starting_structure": "a calculated one from the Alexandria database"}, "values": {"r²SCAN_gap_without_the_coupling_eV": 1.69, "r²SCAN_gap_with_the_coupling_eV": 1.68, "valence_top_at": "zone-boundary point k = (0.5, 0, 0)", "conduction_bottom_at": "near k = (0.36, 0, 0.44)", "valence_spin_splitting_meV": 0, "valence_spin_splitting_coefficient_α_eV_Å": 0, "conduction_spin_splitting_meV": 0, "conduction_spin_splitting_coefficient_α_eV_Å": 0}, "ground_state": {"method": "r²SCAN+rVV10", "program": "dft", "energy_above_hull_meV_per_atom": 48, "magnetic_order": "none"}, "notes_on_the_results": {"notes": ["Without the coupling, neither edge is a threefold level that lies clear of the other bands, so no split-off energy is given."]}, "run_times": {"this_property": ["r²SCAN single point, 2 runs (12 atoms): 19 s (36 k-points) and 26 s (96 k-points) on 4 vCPUs (Intel Xeon).", "r²SCAN single point with band energies, 2 runs (12 atoms, 36 k-points): 10 s (bands at 74 k-points) and 12 s (bands at 42 k-points) on 16 vCPUs (Intel Xeon).", "r²SCAN+SOC single point with band energies (12 atoms, 36 k-points, with a search for the band edges over many further k-points): 28 s on 16 vCPUs (Intel Xeon).", "Together these used 16 vCPU-minutes."]}}